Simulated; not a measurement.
{"material": "amorphous SiO₂/largely crystalline HfO₂ with an oxide layer of 50% Ac and 50% Hg", "family": "dipole layers between amorphous silica and largely crystalline hafnia", "design": {"dopant": "Hg", "codopant": "Ac", "share": 50}, "added_cations_1e14_per_cm2": {"Ac": 3.63, "Hg": 3.63}, "method": "Learned potentials made this structure. NEP89 quenched the two films, and PET-MAD relaxed them, and then, with every mass set to 25 u, melted the middle of the stack at 5000 K, held it at 3200 K for 4.5 ps, cooled it to 1400 K in 9 ps and then to 100 K, and relaxed it. r²SCAN at 500 eV (PAW, Γ point, dipole correction) then relaxed it for up to 12 steps, towards 0.12 eV/Å. Atoms tagged 0 stayed where the potentials put them, and those tagged 2 moved as one body. The undoped stacks' and crystalline oxides' values were calculated beforehand in the DFT code, with the same PAW files. A threshold shift is the vacuum step of a blank, which is the same stack with a layer of HfO₂, less this stack's.", "check_against_measurements": "This method missed its check: for six elements, differences between mean shifts were 0.32 V off, where 0.25 was allowed and predicting no change gives 0.44. That supports a large change's direction, and not its size. The other quantities are unchecked. No measured shift was compared for Ac. No measured shift was compared for Hg.", "limits": "There is no silicon channel, gate metal or fixed charge, and the layer was put at the interface by hand. The potentials have no explicit long-range electrostatics. PET-MAD's energies favour large dipoles more than r²SCAN's do, so it probably exaggerates differences between layers. The slab's free faces can set its gap. The melt's height is fixed by an assumed volume for each oxide, which the added thickness mostly repeats.", "note": "This is one small glass. Its step scatters from glass to glass by 0.6 to 1.2 V, depending on the layer, so only the mean of many is a prediction. A state's shares are as the DFT code divides it among the atoms, and another division would give other shares.", "zero_of_the_shifts": "The blank only adds HfO₂ to HfO₂, which should shift nothing, yet its vacuum step lies 0.26 ± 0.05 V from that of the stack with no layer, for an unknown cause. So the zero of these shifts is unsure by about that much, and those from the blank were mostly more negative than the measured ones.", "r2SCAN": {"vacuum_step_hafnia_less_silica_eV": -0.873, "slab_gap_eV": 1.194, "highest_filled_state_shares": {"Si": 0.0, "O": 0.94, "Hf": 0.04, "Ac": 0.01, "Hg": 0.0}, "lowest_empty_state_shares": {"Si": 0.01, "O": 0.5, "Hf": 0.02, "Ac": 0.01, "Hg": 0.46}, "threshold_shift_V": -0.5, "largest_force_left_eV_per_angstrom": 1.186, "dopants": {"Ac": {"effective_coordination_number": 5.86, "oxygen_bond_angstrom": 2.536, "share_of_its_oxygens_on_Si": 0.32, "share_of_its_oxygens_on_Hf": 0.73}, "Hg": {"effective_coordination_number": 2.64, "oxygen_bond_angstrom": 2.125, "share_of_its_oxygens_on_Si": 0.58, "share_of_its_oxygens_on_Hf": 0.42}}, "Si_O_Si_bridges": 44, "oxygens_on_one_Si": 8, "O_O_bonds": 0}, "structure_from_the_learned_potentials": {"cell_angstrom": [10.5, 10.5, 29.0], "elements": "Si Si Si O Si O Si O O O O Si Si Si Si O O Si O Si Si O O Si O Si O O Si O O Si O Si O Si Si O Si Si Si O O O O O O O O Si O O O O Si O O O O O O O O O O O O O O O O O O Hf Hf O O O O O O O O O Hf O O O O O O O O Hf O O O Hf O Hf O O Hf O Hf Hf Hf O O O Hf O O Hf Hf O O Hf O O Hf Hf O O O Hf Hf O O Hf Hf O Hf O O O O Hf Hf O O Hf O O O O O O Ac O Hg O Hg O Ac Hg Hg O O Ac O Ac", "tags": "101111000111011101011101101001101000010001110000010101001001000001010111211112112111222122212111221211221122222222112222112121111211212112121221111111111111111111", "positions_angstrom": [[2.948, 7.088, 10.932], [4.583, 10.281, 5.956], [5.59, 6.154, 10.847], [0.931, 0.356, 11.084], [8.538, 9.15, 13.207], [8.347, 3.907, 9.915], [7.96, 3.932, 8.342], [3.571, 0.845, 5.199], [2.392, 4.998, 7.461], [1.841, 3.774, 12.991], [5.943, 6.942, 9.487], [8.425, 6.426, 11.767], [2.43, 1.911, 5.716], [5.172, 2.786, 13.245], [4.476, 3.256, 10.291], [3.098, 0.589, 9.7], [4.439, 0.126, 7.559], [1.813, 4.372, 11.481], [9.932, 1.533, 7.215], [9.409, 3.775, 11.149], [9.94, 10.355, 10.629], [4.423, 6.998, 11.62], [4.771, 2.489, 8.737], [2.453, 10.259, 10.961], [5.328, 4.624, 10.398], [3.667, 1.329, 8.361], [3.212, 6.458, 9.466], [2.744, 3.464, 5.287], [8.448, 7.494, 6.513], [8.766, 7.58, 12.829], [3.231, 0.004, 12.346], [3.612, 7.319, 6.244], [2.018, 6.009, 11.717], [7.721, 10.218, 5.775], [0.664, 5.128, 5.595], [2.115, 6.365, 8.292], [6.062, 6.389, 7.982], [9.355, 2.357, 11.862], [2.249, 4.91, 5.836], [8.604, 1.15, 8.068], [9.87, 1.815, 5.611], [2.921, 3.7, 10.471], [10.292, 8.958, 9.879], [8.879, 6.816, 10.259], [9.361, 3.34, 5.274], [0.924, 1.578, 5.146], [7.606, 2.42, 7.884], [9.434, 7.773, 7.791], [8.337, 8.736, 5.473], [9.949, 7.521, 9.27], [4.711, 6.505, 7.122], [4.835, 2.409, 11.65], [7.852, 10.403, 7.388], [9.076, 10.035, 11.949], [9.651, 4.77, 6.017], [9.295, 4.494, 7.59], [0.718, 6.54, 9.074], [6.132, 10.405, 5.43], [3.072, 6.178, 5.187], [9.082, 5.019, 12.193], [4.128, 8.732, 5.657], [7.008, 7.414, 7.207], [8.808, 6.131, 5.683], [6.715, 4.896, 7.972], [2.352, 7.602, 7.253], [6.987, 9.645, 13.472], [8.712, 0.802, 5.032], [2.433, 8.612, 10.781], [2.51, 1.845, 7.343], [9.106, 0.773, 9.566], [6.826, 6.231, 11.863], [0.436, 4.106, 10.676], [8.626, 1.695, 23.895], [1.874, 7.432, 20.056], [7.065, 10.446, 18.692], [0.411, 4.462, 16.313], [9.877, 1.7, 15.313], [8.596, 3.446, 21.94], [0.011, 8.631, 20.412], [2.519, 4.774, 17.853], [0.941, 8.681, 23.968], [8.284, 8.985, 19.134], [3.681, 6.85, 16.381], [3.592, 2.219, 18.295], [4.75, 5.183, 22.425], [8.63, 8.687, 23.904], [8.593, 10.434, 21.948], [9.6, 5.095, 20.009], [5.87, 3.436, 22.128], [3.38, 1.688, 23.907], [8.599, 6.945, 21.939], [4.882, 9.846, 15.787], [0.626, 6.939, 22.139], [2.536, 3.52, 19.729], [3.143, 10.221, 17.557], [4.446, 4.532, 19.777], [3.382, 8.678, 23.895], [7.34, 6.936, 23.521], [4.844, 1.75, 20.365], [10.006, 5.191, 22.426], [0.639, 3.283, 18.804], [9.189, 6.389, 17.594], [7.334, 3.441, 23.521], [3.347, 6.917, 21.947], [4.354, 5.74, 18.047], [3.582, 0.421, 19.482], [10.006, 8.686, 22.438], [3.34, 10.44, 21.95], [3.341, 3.427, 21.941], [3.38, 5.174, 23.901], [10.007, 1.689, 22.433], [0.939, 1.689, 23.963], [0.937, 5.189, 23.959], [7.338, 10.438, 23.529], [4.008, 1.155, 16.355], [7.105, 4.307, 19.244], [0.618, 3.439, 22.142], [2.091, 10.434, 23.538], [6.191, 8.684, 23.952], [0.619, 10.436, 22.155], [8.838, 3.182, 19.544], [4.431, 8.544, 17.25], [6.185, 5.187, 23.95], [2.192, 2.213, 16.002], [8.627, 5.195, 23.892], [0.425, 5.35, 18.284], [5.66, 2.952, 18.786], [0.238, 0.357, 17.909], [9.818, 1.58, 20.395], [2.09, 6.93, 23.532], [0.524, 0.043, 19.881], [5.898, 7.168, 17.829], [4.749, 1.688, 22.431], [1.986, 1.518, 20.189], [6.187, 1.694, 23.954], [8.955, 2.861, 17.564], [5.265, 9.654, 19.024], [4.758, 8.682, 22.428], [0.355, 2.229, 16.989], [5.865, 10.438, 22.144], [2.271, 9.451, 19.916], [2.09, 3.435, 23.53], [5.872, 6.933, 22.13], [3.627, 7.395, 19.095], [4.731, 4.342, 13.638], [7.806, 10.127, 16.914], [7.299, 1.758, 19.484], [5.143, 4.161, 17.071], [7.658, 6.681, 19.48], [1.024, 7.27, 18.275], [6.572, 4.862, 14.687], [4.476, 1.85, 14.414], [5.083, 9.942, 12.847], [5.846, 1.49, 17.258], [7.539, 1.131, 15.165], [8.834, 4.851, 15.808], [0.254, 2.298, 13.508], [1.683, 5.364, 20.149], [6.748, 2.616, 13.46], [2.791, 4.494, 15.313], [9.251, 9.439, 14.606], [9.717, 8.727, 16.967]]}, "structure_after_r2SCAN": {"cell_angstrom": [10.5, 10.5, 29.0], "elements": "Si Si Si O Si O Si O O O O Si Si Si Si O O Si O Si Si O O Si O Si O O Si O O Si O Si O Si Si O Si Si Si O O O O O O O O Si O O O O Si O O O O O O O O O O O O O O O O O O Hf Hf O O O O O O O O O Hf O O O O O O O O Hf O O O Hf O Hf O O Hf O Hf Hf Hf O O O Hf O O Hf Hf O O Hf O O Hf Hf O O O Hf Hf O O Hf Hf O Hf O O O O Hf Hf O O Hf O O O O O O Ac O Hg O Hg O Ac Hg Hg O O Ac O Ac", "tags": "101111000111011101011101101001101000010001110000010101001001000001010111211112112111222122212111221211221122222222112222112121111211212112121221111111111111111111", "positions_angstrom": [[2.954, 7.09, 10.94], [4.583, 10.281, 5.956], [5.62, 6.2, 10.824], [0.918, 0.346, 11.112], [8.548, 9.12, 13.003], [8.322, 3.893, 9.929], [7.96, 3.932, 8.342], [3.571, 0.845, 5.199], [2.392, 4.998, 7.461], [1.894, 3.711, 12.804], [5.946, 7.009, 9.468], [8.473, 6.422, 11.762], [2.43, 1.911, 5.716], [5.271, 3.169, 12.966], [4.491, 3.336, 10.162], [3.086, 0.583, 9.698], [4.439, 0.126, 7.559], [1.783, 4.328, 11.33], [9.932, 1.533, 7.215], [9.365, 3.707, 11.192], [9.995, 10.292, 10.485], [4.415, 6.946, 11.642], [4.771, 2.489, 8.737], [2.48, 10.288, 10.993], [5.318, 4.708, 10.283], [3.667, 1.329, 8.361], [3.216, 6.538, 9.449], [2.744, 3.464, 5.287], [8.448, 7.494, 6.513], [8.792, 7.517, 12.902], [3.187, 0.182, 12.389], [3.612, 7.319, 6.244], [1.957, 5.98, 11.624], [7.721, 10.218, 5.775], [0.664, 5.128, 5.595], [2.115, 6.365, 8.292], [6.062, 6.389, 7.982], [9.235, 2.349, 12.018], [2.249, 4.91, 5.836], [8.604, 1.15, 8.068], [9.87, 1.815, 5.611], [2.927, 3.742, 10.309], [10.523, 8.992, 9.681], [8.943, 6.939, 10.296], [9.361, 3.34, 5.274], [0.924, 1.578, 5.146], [7.606, 2.42, 7.884], [9.434, 7.773, 7.791], [8.337, 8.736, 5.473], [10.006, 7.533, 9.243], [4.711, 6.505, 7.122], [4.985, 2.534, 11.496], [7.852, 10.403, 7.388], [8.993, 9.807, 11.612], [9.651, 4.77, 6.017], [9.295, 4.494, 7.59], [0.712, 6.475, 9.06], [6.132, 10.405, 5.43], [3.072, 6.178, 5.187], [9.182, 5.043, 12.153], [4.128, 8.732, 5.657], [7.008, 7.414, 7.207], [8.808, 6.131, 5.683], [6.715, 4.896, 7.972], [2.352, 7.602, 7.253], [7.03, 9.65, 13.263], [8.712, 0.802, 5.032], [2.485, 8.637, 10.919], [2.51, 1.845, 7.343], [9.162, 0.802, 9.538], [6.874, 6.234, 11.81], [0.394, 3.932, 10.603], [8.949, 2.192, 23.461], [2.117, 7.92, 19.669], [7.383, 11.007, 18.168], [0.598, 4.831, 15.935], [10.229, 1.817, 15.004], [8.918, 3.943, 21.507], [0.292, 9.115, 19.964], [2.792, 5.234, 17.359], [1.264, 9.178, 23.535], [8.562, 9.516, 18.606], [3.871, 7.41, 15.974], [3.942, 2.739, 17.89], [5.073, 5.68, 21.991], [8.952, 9.185, 23.471], [8.916, 10.932, 21.515], [9.914, 5.603, 19.557], [6.193, 3.934, 21.695], [3.703, 2.185, 23.473], [8.921, 7.443, 21.506], [5.218, 10.328, 15.405], [0.948, 7.437, 21.706], [2.841, 3.959, 19.318], [3.466, 10.72, 17.181], [4.76, 5.003, 19.303], [3.704, 9.176, 23.461], [7.662, 7.434, 23.088], [5.154, 2.243, 19.948], [10.328, 5.689, 21.992], [0.931, 3.742, 18.398], [9.468, 6.862, 17.078], [7.657, 3.938, 23.087], [3.669, 7.414, 21.513], [4.514, 6.289, 17.672], [3.906, 0.867, 19.122], [10.329, 9.184, 22.004], [3.663, 10.937, 21.516], [3.664, 3.925, 21.508], [3.702, 5.672, 23.467], [10.329, 2.186, 22.0], [1.262, 2.187, 23.53], [1.259, 5.686, 23.525], [7.66, 10.936, 23.095], [4.301, 1.67, 16.035], [7.464, 4.801, 18.752], [0.941, 3.936, 21.709], [2.413, 10.932, 23.105], [6.513, 9.182, 23.519], [0.942, 10.934, 21.721], [9.173, 3.661, 19.182], [4.737, 9.023, 16.861], [6.508, 5.685, 23.517], [2.544, 2.711, 15.587], [8.949, 5.693, 23.458], [0.752, 5.796, 17.87], [6.004, 3.423, 18.455], [0.613, 0.868, 17.526], [10.141, 2.064, 19.966], [2.412, 7.428, 23.098], [0.842, 0.53, 19.481], [6.134, 7.609, 17.403], [5.072, 2.186, 21.997], [2.315, 1.993, 19.771], [6.51, 2.191, 23.52], [9.231, 3.281, 17.145], [5.605, 10.182, 18.588], [5.08, 9.18, 21.995], [0.688, 2.685, 16.526], [6.188, 10.935, 21.711], [2.585, 9.908, 19.522], [2.413, 3.932, 23.096], [6.194, 7.43, 21.696], [3.899, 7.894, 18.699], [4.536, 4.56, 13.346], [8.161, 10.745, 16.411], [7.616, 2.26, 19.112], [5.517, 4.789, 16.596], [7.969, 7.235, 19.117], [1.284, 7.724, 17.874], [6.392, 4.724, 14.854], [5.018, 2.022, 14.079], [5.056, 10.04, 12.872], [6.176, 2.077, 16.839], [7.852, 1.359, 14.449], [8.783, 5.171, 16.002], [0.694, 1.937, 13.153], [2.014, 5.835, 19.693], [6.899, 3.579, 13.194], [2.703, 5.185, 14.817], [9.425, 9.691, 14.19], [10.062, 9.293, 16.553]]}, "run_times": ["melt and quench of 2 cells with the learned potential PET-MAD, 64 runs (162 atoms): 2,187 to 12,971 s each on 4 vCPUs (AMD EPYC, Intel Xeon).", "r²SCAN relaxation, 117 runs (162 atoms): 395 to 4,771 s each on 16 vCPUs (AMD EPYC, Intel Xeon).", "HSE06 single point (162 atoms): 1,364 s on 16 vCPUs (AMD EPYC)."]}